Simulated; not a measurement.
{"property": "adsorption energy", "adsorbate": "AsH3", "adsorbate_name": "arsine", "adsorbate_formula": "H3As", "surface": "bare β-Ga₂O₃(010)", "series": ["Adsorption of the hydrides of Ge, As, Se and Br on bare β-Ga₂O₃(010), changing the element", "Adsorption of the hydrides of group 15 on bare β-Ga₂O₃(010), changing the element", "Adsorption of AsH3 on bare oxides, changing the oxide", "Adsorption of AsH3 on β-Ga₂O₃(010), changing how the surface is ended"], "definition": "The energy of the slab with one adsorbate, less those of the relaxed clean slab and the free adsorbate, so that a negative one means binding. It has no zero-point, thermal or spin–orbit term.", "method": "Plane-wave PAW DFT, with a dipole correction and Gaussian smearing of 0.01 eV, extrapolated to none. r²SCAN+rVV10 relaxed the slabs at a cutoff of 570 eV with the Γ point. rev-vdW-DF2, RPBE-D3, HSE06-D3 and ωB97M-V are self-consistent single points on those structures, at 510 eV (570 for ωB97M-V). D3 is the dftd3 library's, with zero damping for RPBE and Becke–Johnson damping for HSE06. The free adsorbate is in a box, at Γ. The DFT code's cutoffs are the middle of a smooth edge, and its single points have its search for lower electronic states. The slab's runs have no spin, and that with the adsorbate was tested for a magnetic state.", "slab": "The slab was cut from the bulk crystal, with 6 planes, of which the lowest 2 are held. Its back is bare and relaxed. Its cell has 48 Ga and 72 O, and one adsorbate on one side, which is 0.73 per nm².", "search": "The learned potential PET-MAD with D3 proposed poses from 80 starts and 48 further moves, and a second search proposed other sites for a product. DFT took a few steps in 12 trials, and went on to relax 5. The search was for the whole molecule, and didn't look for its reactions, whose products may lie much lower. Starts were put in contact, so a barrier may lie between the gas and a structure here.", "known_errors": "Against 25 measured energies of small molecules on bare MgO, TiO₂ and ZnO, r²SCAN+rVV10 passed our check. It missed them by 0.12 eV on average (20% of their mean), always binding too strongly, and changes between like cases by 0.08 eV (23%). The other methods' errors in the energies were 9% in rev-vdW-DF2, 17% in RPBE-D3, 24% in HSE06-D3 and 19% in ωB97M-V. None of those adsorbates had As, so this case counts as unchecked. In 76 adsorptions of molecules on silicon and, less often, its oxide and nitride, mostly weak ones, the mean differences from our values corrected to CCSD(T) were 8% (0.05 eV) for r²SCAN+rVV10, 10% for rev-vdW-DF2, 12% for ωB97M-V, 15% for RPBE-D3 and 17% for HSE06-D3. In 70 random cases, two searches that were at least as thorough as this one differed by over 0.05 eV in five (by up to 1.2 eV, or about 50%), and in a sixth only one of them found a minimum with the molecule whole. So a lower structure is missed in a few per cent or more. In 25 cases, 1.3 to 2 times the area moved the energy by 0.02 eV on average (1%), and 0.19 at most. In 27 cases on nine crystalline faces, a slab half as thick again moved it by 0.01 eV on average (1%) and 0.08 at most, but on rutile TiO₂(110) the thickness moved it by up to 0.3 eV (12%).", "notes": ["The energies here count from a higher, metastable form."], "adsorption_energy_eV": {"r²SCAN+rVV10": -1.05, "rev-vdW-DF2": -0.87, "RPBE-D3": -0.85, "HSE06-D3": -1.12, "ωB97M-V": -1.01}, "agreement": "The 5 functionals agree on the sign. They span 0.27 eV, or 26% of r²SCAN+rVV10's value.", "lower_product_from_another_start": {"about": "So in r²SCAN+rVV10 the whole adsorbate is at best metastable. The barrier to this wasn't calculated and may be high, and other products may lie lower.", "binding": "It is split into AsH2 (bonded to the surface's Ga) and H (bonded to the surface's O). Within the adsorbate 1 As–H bond opened. Within the slab 1 Ga–O bond formed.", "energy_from_the_same_zero_eV": {"r²SCAN+rVV10": -2.36, "rev-vdW-DF2": -2.03, "RPBE-D3": -1.94, "HSE06-D3": -2.5, "ωB97M-V": -2.34}}, "log10_of_the_desorption_rate_per_s": {"about": "Only an estimate, which takes the binding energy for the barrier. Its prefactor of 1e15 per second is assumed, and could be off by two or three powers of ten. Each 0.1 eV of error in the energy is about another, and r²SCAN+rVV10 mostly binds too strongly, so the true rate is probably higher, and may lie outside the range. A reaction may come first.", "150 °C": {"r²SCAN+rVV10": 2, "range_over_the_functionals": [2, 5]}, "300 °C": {"r²SCAN+rVV10": 6, "range_over_the_functionals": [5, 8]}}, "in_r²SCAN+rVV10": {"geometry": {"about": "A bond here is a distance within 0.4 Å of the sum of two covalent radii, or 0.3 Å with H.", "binding": "Its As is bonded to 1 Ga of the surface.", "bonds_to_the_surface": {"adsorbate As (which had bonds to 3 H) to surface Ga (which had bonds to 3 O)": {"ang": [2.52], "bond_index_ICOBI": [0.6]}}, "height_of_its_lowest_As_over_the_outermost_O_ang": 2.03, "its_most_changed_bonds_free_and_adsorbed_ang": {"As–H": [[1.516, 1.489], [1.516, 1.492], [1.516, 1.507]]}, "angles_free_and_adsorbed_deg": {"at its bonded As": [[91.4, 91.4, 91.5], [98.6, 100.5, 101.5]]}, "largest_move_in_the_slab_but_for_H_ang": {"Ga": 0.35}, "shortest_distance_to_its_periodic_images_ang": 9.68}, "parts_of_the_energy_eV": {"straining_the_slab": 0.29, "straining_the_adsorbate": 0.14, "joining_the_two_in_those_shapes": -1.48}, "rVV10's_term_within_the_whole_eV": -0.19, "bader_charges_e": {"net_on_the_adsorbate's_atoms": 0.23, "at_its_closest_bonds_before_and_after": {"adsorbate As (which had bonds to 3 H)": [0.75, 0.79], "surface Ga (which had bonds to 3 O)": [1.85, 1.78]}}, "dipole_of_the_free_adsorbate_debye": 0.24, "shift_of_the_vacuum_level_on_adsorption_eV": -0.72, "vibrations": {"about": "Harmonic and unscaled. The slab is fixed but for atoms bonded to the adsorbate (unless 6.5 or more times as heavy as their partner), so some modes are partly the slab's. The zero-point change is with all of it fixed. The adsorbed list has only modes with over 12% of their kinetic energy on the adsorbate, so it may lack the As–Ga stretching against the surface, in which mostly the slab's lighter atom moves. Modes against the surface are rough, and those under 100 cm⁻¹ aren't listed.", "free_per_cm": [2204, 2204, 2187, 1021, 1020, 929], "adsorbed_per_cm": [2334, 2308, 2235, 1002, 989, 865, 402, 374, 335, 220, 184, 118], "change_of_zero_point_energy_on_adsorption_eV": 0.08}, "other_relaxed_structures": [{"binding": "Its H is near enough to the surface's Ga for a long or partial bond.", "closest_bonds": ["adsorbate H (which had bonds to 1 As) to surface Ga (which had bonds to 3 O), 2.09 Å"], "energy_from_the_same_zero_eV": -0.61}], "structure": {"about": "In Å, from the slab's nearest atom, with z along the outward normal.", "cell_ang": [[11.595, 0.0, 0.0], [-2.913, 11.854, 0.0], [0.0, 0.0, 25.0]], "adsorbate": ["As -1.45 -2.20 2.00", "H -0.86 -0.85 2.20", "H -2.84 -1.99 2.48", "H -0.90 -2.92 3.20"], "nearest_atoms_of_the_slab": ["O 0.00 0.00 0.00", "Ga -1.41 -3.53 -0.14", "O -2.63 -0.44 0.02", "O -2.98 -4.33 -0.05", "Ga -4.27 -0.83 -0.43", "O 0.09 -4.59 -0.10", "Ga 1.54 -0.81 -0.42", "O -1.30 -2.36 -1.58", "Ga -1.53 -0.44 -1.51", "Ga 0.06 1.83 -0.42"]}}, "orbital_levels_from_the_vacuum_eV": {"about": "A thin slab's edges differ from a thick crystal's, and may be those of either face. An empty level within 1.2 eV of the vacuum is left out.", "r²SCAN+rVV10": {"clean_slab_over_the_whole_zone": {"highest_filled": -6.41, "lowest_empty": -4.49}, "free_adsorbate": {"highest_filled": -7.06}, "with_the_adsorbate_on_the_mesh": {"highest_filled": -5.69, "lowest_empty": -3.75, "shares_of_those_on_the_adsorbate": [0.0, 0.02]}}, "HSE06": {"clean_slab_over_the_whole_zone": {"highest_filled": -7.19, "lowest_empty": -4.08}, "free_adsorbate": {"highest_filled": -7.54}, "with_the_adsorbate_on_the_mesh": {"highest_filled": -6.48, "lowest_empty": -3.35, "shares_of_those_on_the_adsorbate": [0.0, 0.02]}}}, "runs_below": "They are those on the slab with its adsorbate, and any that ran out of memory. The references' had like inputs, and are left out with their warnings. The first steps were stopped after six on purpose, which the DFT code can call a failure.", "run_times": ["search for poses with the learned potential PET-MAD-S 1.6.0 and D3 (124 atoms): 911 s on 16 vCPUs (Intel Xeon).", "r²SCAN+rVV10 first steps from several poses in the DFT code, 4 runs (124 atoms): 221 to 903 s each on 8 vCPUs (AMD EPYC, Intel Xeon).", "r²SCAN+rVV10 relaxation, 4 runs (124 atoms): 76 to 256 s each on 8 vCPUs (AMD EPYC, Intel Xeon).", "relaxations with a learned potential, and not DFT (124 atoms): 17 s on one shared H100.", "r²SCAN+rVV10 forces at displaced structures, for vibrations, in the DFT code (124 atoms): 1,763 s on 8 vCPUs (Intel Xeon).", "r²SCAN+rVV10 single point, 4 runs (124 atoms): 106 to 1,079 s each on 8 vCPUs (AMD EPYC, Intel Xeon).", "rev-vdW-DF2 and RPBE single points, 2 runs (124 atoms): 37 to 87 s each on 8 vCPUs (AMD EPYC, Intel Xeon).", "HSE06 single point, 2 runs (124 atoms): 426 to 790 s each on 8 vCPUs (AMD EPYC, Intel Xeon).", "ωB97M-V single point, 2 runs (124 atoms): 1,572 to 4,059 s each on 8 vCPUs (Intel Xeon)."]}